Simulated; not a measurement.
{"formula": "AgBiGeTe3", "space_group": "Imm2", "property": "plasma frequency and Fermi velocity", "method": {"name": "r²SCAN+rVV10", "program": "The DFT code and BoltzTraP2 26.3.1", "known_error": "In our tests on 28 metals, its plasma frequencies missed the measured ones by 13% in the median and were mostly too high, most of all in the magnets Fe and FeSn, at 1.7 and 2.6 times the measured."}, "notes": ["The sums over the Fermi surface are at 300 K, without spin–orbit coupling. The plasma frequency is Drude's, unscreened. All electrons are taken to have one mean free path λ, which isn't calculated. Correlations that make electrons heavier are left out.", "The remaining notes are on the crystal's structure and ground state.", "r²SCAN+rVV10 puts Cu's and Ag's filled d levels too high, so such a compound's gap is typically 0.6 to 1.1 eV too narrow, and can close."], "caution": "Some of these results are doubtful; see the notes after them.", "structure": {"cell": {"a": 4.314, "b": 6.062, "c": 12.947}, "sites": [["Ag", "2a", 0, 0, 0], ["Bi", "2a", 0, 0, 0.3374], ["Ge", "2a", 0, 0, 0.6757], ["Te", "2b", 0, 0.5, 0.016], ["Te", "2b", 0, 0.5, 0.3364], ["Te", "2b", 0, 0.5, 0.6652]], "relaxed_in": "r²SCAN+rVV10", "starting_structure": "a calculated one from the Materials Project"}, "values": {"plasma_frequency_eV": 0.75, "rms_fermi_velocity_1e5_m_per_s": 4.42, "resistivity_times_mean_free_path_1e-16_ohm_m2": 438, "lowest_plasma_frequency_eV": 0.36, "highest_plasma_frequency_eV": 1.16, "resistivity_times_mean_free_path_along_best_axis_1e-16_ohm_m2": 202, "resistivity_times_mean_free_path_along_worst_axis_1e-16_ohm_m2": null}, "ground_state": {"method": "r²SCAN+rVV10", "program": "dft", "energy_above_hull_meV_per_atom": 63, "magnetic_order": "none"}, "notes_on_the_results": {"notes": ["The plasma frequency is 1.16 eV along b, 0.48 along c and 0.36 along a, with a root mean square of 0.75. On their own k-mesh, these sums have 0.031 states per eV and atom at the Fermi level.", "The resistivity times λ is 202 × 10⁻¹⁶ Ω m² along b, 919 along c and 1200 along a, with a harmonic mean of 438. A product of over 999 isn't given as a value, since it is only rough, and the k-mesh's noise can make it far too low.", "A check of the slopes at some points suggests that the interpolation makes the plasma frequency about 5% too low.", "In this method it has few carriers, whose number rests on a slight overlap of the bands, so these figures are only rough.", "The remaining notes are on the crystal's structure and ground state.", "Spin–orbit coupling takes the ground state's density of states at the Fermi level from 0.03 to 0.06 per eV per atom."]}, "run_times": {"this_property": ["r²SCAN+rVV10 single point with band energies (6 atoms, 243 k-points, bands at 93 k-points): 25 s on 4 vCPUs (AMD EPYC).", "r²SCAN+rVV10 single point with band energies, 15 runs (6 atoms, 243 k-points): from 12 s (bands at 192 k-points) to 49 s (bands at 2,155 k-points) on 16 vCPUs (AMD EPYC), summing to 7.2 min.", "BoltzTraP2, band interpolation and Boltzmann transport, 4 runs (6 atoms, 3 bands): from 9 s (192 irreducible k-points) to 21 s (1,331 irreducible k-points) on 4 vCPUs (Intel Xeon), summing to 54 s.", "BoltzTraP2, band interpolation and Boltzmann transport, 2 runs (6 atoms, 3 bands): 51 s (4,098 irreducible k-points) and 13 min (10,774 irreducible k-points) on 32 vCPUs (AMD EPYC).", "Together these used 9.6 vCPU-hours."]}}